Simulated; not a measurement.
{"material": "amorphous Hf₀.₆Ho₀.₄O₁.₈ on GaN", "family": "amorphous insulators on GaN and silicon carbide", "design": {"channel": "GaN", "host": "Hf", "guest": "Ho", "share": 0.4, "nitrogen": 0}, "what": "one periodic stack of amorphous Hf₀.₆Ho₀.₄O₁.₈ and GaN(0001), with two interfaces", "formula": "Ga120Hf21Ho14H18N120O72", "method": "Quenched from the melt with the learned potential PET-MAD, and partly relaxed in r²SCAN (our DFT code) with the channel's inner planes held. The barriers use this stack's line-up, HSE06 edges for the channel, and dielectric-dependent PBE0 edges for the vibrating glass. The channel is two mirrored halves, whose backs are capped with hydrogen and face each other across a gap.", "check_against_measurements": {"summary": "Barriers for holes were compared with 18 photoemission values from three groups, mostly of simple oxides on GaN. A change of insulator within one group's values was 0.63 eV off, against 1.03 eV for predicting no change, but among the metal oxides alone it was hardly better than predicting no change. Barriers for electrons failed the same check (1.6 eV off, no better than no change), and oxynitrides, the interface's own dipole and the other properties are unchecked.", "properties": {"barrier for holes": {"bar": "missed, with an error in a change of 0.63 eV, where 0.5 was allowed and predicting no change gives 1.03", "least_change_taken_as_resolved": "0.65 eV"}}, "failed": {"barrier for electrons": "an error in a change of 1.63 eV, against a bar of 0.50 and 1.60 for predicting no change"}}, "known_limit": "Against 12 measured cases on GaN and SiC, ten of this method's conduction edges were within about 0.8 eV, as often high as low. MgO's was about 3 eV too low, and that of an oxide of Al and Ti 1.5 eV too high. So a change in the barrier for electrons between insulators was no better than predicting none. Where our DFT code holds a lanthanide's 4f shell in the core, it uses pslibrary's PAW files with an added f projector. That projector was set by agreement with VASP, so a repeat in VASP isn't wholly independent.", "caveats": ["The learned potential treated Ho as Y. DFT has Ho with its 4f shell in the core, so the edges leave out any 4f levels.", "By our own rule, a cell is partly crystallised if its cations' strongest Bragg peak is over half a perfect crystal's. Glassy ones have 0.15 to 0.4 of it, and some lie between.", "The hybrid's gaps of these glasses can miss those of real films by about 2 eV either way. Silica's is 9.9 eV against a measured 8.9 (Afanas'ev and Stesmans, 2000), and MgO's barriers on GaN are 2.3 eV for holes and 0.1 for electrons, against a measured 1.2 and 2.8 (Supardan and colleagues, 2019)."], "against_photoemission": "This very pair wasn't compared. In the check's HfO₂ on GaN, the barrier for holes is 0.31 eV above the median of 2 series of measurements (whose values span 1.3 eV). This design may miss by another amount.", "quench_ps": 13.8, "partly_crystallised": false, "strongest_bragg_peak_of_the_cations": 0.285, "barriers_ev": {"electrons": 1.999, "holes": 0.838}, "r2scan_gap_at_one_k_point_ev": 2.061, "largest_force_left_ev_angstrom": 0.109, "structure_from_learned_potential": {"lattice_angstrom": [[9.567, 5.524, 0.0], [-9.567, 5.524, 0.0], [0.0, 0.0, 44.839]], "sites_fractional": [["Ga", 0.999, 0.5033, 0.6265], ["Ga", 0.1701, 0.8348, 0.6264], ["Ga", 0.0026, 0.0034, 0.626], ["Ga", 0.1761, 0.3385, 0.6277], ["Ga", 0.3324, 0.6668, 0.6233], ["Ga", 0.3299, 0.1612, 0.624], ["Ga", 0.5044, 0.507, 0.6249], ["Ga", 0.6694, 0.8373, 0.6258], ["Ga", 0.5044, 0.0071, 0.6263], ["Ga", 0.6675, 0.3407, 0.6267], ["Ga", 0.8384, 0.6739, 0.6245], ["Ga", 0.8376, 0.1729, 0.6283], ["N", 0.1646, 0.6671, 0.611], ["N", 0.3362, 0.9985, 0.6106], ["N", 0.1665, 0.1686, 0.6112], ["N", 0.3363, 0.5017, 0.6103], ["N", 0.5029, 0.8385, 0.6123], ["N", 0.4989, 0.3342, 0.6121], ["N", 0.6712, 0.6727, 0.6108], ["N", 0.8348, 0.0057, 0.6124], ["N", 0.6722, 0.1744, 0.6126], ["N", 0.8335, 0.5038, 0.6113], ["N", 0.0064, 0.8394, 0.6114], ["N", 0.0054, 0.3378, 0.6136], ["Ga", 0.1657, 0.6667, 0.5677], ["Ga", 0.3336, 0.9992, 0.5675], ["Ga", 0.1663, 0.1671, 0.5679], ["Ga", 0.3331, 0.4992, 0.5674], ["Ga", 0.5008, 0.8345, 0.5681], ["Ga", 0.5002, 0.3335, 0.5681], ["Ga", 0.6672, 0.6674, 0.5675], ["Ga", 0.8336, 0.0012, 0.5684], ["Ga", 0.6679, 0.1679, 0.5686], ["Ga", 0.8333, 0.5001, 0.5679], ["Ga", 0.0014, 0.8345, 0.5679], ["Ga", 0.001, 0.3338, 0.569], ["N", 0.0, 0.5, 0.5535], ["N", 0.1667, 0.8333, 0.5535], ["N", 0.0, 0.0, 0.5535], ["N", 0.1667, 0.3333, 0.5535], ["N", 0.3333, 0.6667, 0.5535], ["N", 0.3333, 0.1667, 0.5535], ["N", 0.5, 0.5, 0.5535], ["N", 0.6667, 0.8333, 0.5535], ["N", 0.5, 0.0, 0.5535], ["N", 0.6667, 0.3333, 0.5535], ["N", 0.8333, 0.6667, 0.5535], ["N", 0.8333, 0.1667, 0.5535], ["Ga", 0.0, 0.5, 0.5099], ["Ga", 0.1667, 0.8333, 0.5099], ["Ga", 0.0, 0.0, 0.5099], ["Ga", 0.1667, 0.3333, 0.5099], ["Ga", 0.3333, 0.6667, 0.5099], ["Ga", 0.3333, 0.1667, 0.5099], ["Ga", 0.5, 0.5, 0.5099], ["Ga", 0.6667, 0.8333, 0.5099], ["Ga", 0.5, 0.0, 0.5099], ["Ga", 0.6667, 0.3333, 0.5099], ["Ga", 0.8333, 0.6667, 0.5099], ["Ga", 0.8333, 0.1667, 0.5099], ["N", 0.1667, 0.6667, 0.4956], ["N", 0.3333, 1.0, 0.4956], ["N", 0.1667, 0.1667, 0.4956], ["N", 0.3333, 0.5, 0.4956], ["N", 0.5, 0.8333, 0.4956], ["N", 0.5, 0.3333, 0.4956], ["N", 0.6667, 0.6667, 0.4956], ["N", 0.8333, 1.0, 0.4956], ["N", 0.6667, 0.1667, 0.4956], ["N", 0.8333, 0.5, 0.4956], ["N", 0.0, 0.8333, 0.4956], ["N", 1.0, 0.3333, 0.4956], ["Ga", 0.1667, 0.6667, 0.452], ["Ga", 0.3333, 1.0, 0.452], ["Ga", 0.1667, 0.1667, 0.452], ["Ga", 0.3333, 0.5, 0.452], ["Ga", 0.5, 0.8333, 0.452], ["Ga", 0.5, 0.3333, 0.452], ["Ga", 0.6667, 0.6667, 0.452], ["Ga", 0.8333, 1.0, 0.452], ["Ga", 0.6667, 0.1667, 0.452], ["Ga", 0.8333, 0.5, 0.452], ["Ga", 0.0, 0.8333, 0.452], ["Ga", 1.0, 0.3333, 0.452], ["N", 0.0, 0.5, 0.4377], ["N", 0.1667, 0.8333, 0.4377], ["N", 0.0, 0.0, 0.4377], ["N", 0.1667, 0.3333, 0.4377], ["N", 0.3333, 0.6667, 0.4377], ["N", 0.3333, 0.1667, 0.4377], ["N", 0.5, 0.5, 0.4377], ["N", 0.6667, 0.8333, 0.4377], ["N", 0.5, 0.0, 0.4377], ["N", 0.6667, 0.3333, 0.4377], ["N", 0.8333, 0.6667, 0.4377], ["N", 0.8333, 0.1667, 0.4377], ["Ga", 0.0, 0.5, 0.3941], ["Ga", 0.1667, 0.8333, 0.3941], ["Ga", 0.0, 0.0, 0.3941], ["Ga", 0.1667, 0.3333, 0.3941], ["Ga", 0.3333, 0.6667, 0.3941], ["Ga", 0.3333, 0.1667, 0.3941], ["Ga", 0.5, 0.5, 0.3941], ["Ga", 0.6667, 0.8333, 0.3941], ["Ga", 0.5, 0.0, 0.3941], ["Ga", 0.6667, 0.3333, 0.3941], ["Ga", 0.8333, 0.6667, 0.3941], ["Ga", 0.8333, 0.1667, 0.3941], ["N", 0.1667, 0.6667, 0.3798], ["N", 0.3333, 1.0, 0.3798], ["N", 0.1667, 0.1667, 0.3798], ["N", 0.3333, 0.5, 0.3798], ["N", 0.5, 0.8333, 0.3798], ["N", 0.5, 0.3333, 0.3798], ["N", 0.6667, 0.6667, 0.3798], ["N", 0.8333, 1.0, 0.3798], ["N", 0.6667, 0.1667, 0.3798], ["N", 0.8333, 0.5, 0.3798], ["N", 0.0, 0.8333, 0.3798], ["N", 1.0, 0.3333, 0.3798], ["H", 0.3333, 1.0, 0.357], ["H", 0.1667, 0.1667, 0.357], ["H", 0.3333, 0.5, 0.357], ["H", 0.5, 0.8333, 0.357], ["H", 0.6667, 0.6667, 0.357], ["H", 0.6667, 0.1667, 0.357], ["H", 0.8333, 0.5, 0.357], ["H", 0.0, 0.8333, 0.357], ["H", 1.0, 0.3333, 0.357], ["Ga", 0.0015, 0.4976, 0.0003], ["Ga", 0.1683, 0.833, 0.0075], ["Ga", 0.004, 0.0029, 0.0001], ["Ga", 0.1707, 0.3323, 0.0013], ["Ga", 0.3398, 0.6671, 0.9997], ["Ga", 0.337, 0.1708, 0.999], ["Ga", 0.5024, 0.4998, 0.999], ["Ga", 0.668, 0.8374, 0.0025], ["Ga", 0.504, 0.9972, 0.9992], ["Ga", 0.6677, 0.3336, 0.9997], ["Ga", 0.834, 0.6634, 0.0011], ["Ga", 0.837, 0.1679, 0.0003], ["N", 0.1689, 0.6655, 0.0139], ["N", 0.3367, 0.0015, 0.013], ["N", 0.1703, 0.1649, 0.015], ["N", 0.3365, 0.4998, 0.0144], ["N", 0.5006, 0.8344, 0.016], ["N", 0.5023, 0.3324, 0.0146], ["N", 0.6692, 0.6678, 0.0142], ["N", 0.8395, 0.0036, 0.015], ["N", 0.6678, 0.1667, 0.0139], ["N", 0.8352, 0.4983, 0.0145], ["N", 0.0006, 0.8329, 0.0147], ["N", 0.0035, 0.3344, 0.0151], ["Ga", 0.1671, 0.6645, 0.0585], ["Ga", 0.3362, 0.0027, 0.0581], ["Ga", 0.1674, 0.1665, 0.0581], ["Ga", 0.3342, 0.4999, 0.0577], ["Ga", 0.4999, 0.8337, 0.0585], ["Ga", 0.5006, 0.3335, 0.0577], ["Ga", 0.6662, 0.6662, 0.0578], ["Ga", 0.8344, 0.0011, 0.0582], ["Ga", 0.667, 0.1669, 0.0575], ["Ga", 0.8332, 0.4991, 0.058], ["Ga", 0.9985, 0.8335, 0.0589], ["Ga", 0.0003, 0.333, 0.0581], ["N", 0.0, 0.5, 0.0722], ["N", 0.1667, 0.8333, 0.0722], ["N", 0.0, 0.0, 0.0722], ["N", 0.1667, 0.3333, 0.0722], ["N", 0.3333, 0.6667, 0.0722], ["N", 0.3333, 0.1667, 0.0722], ["N", 0.5, 0.5, 0.0722], ["N", 0.6667, 0.8333, 0.0722], ["N", 0.5, 0.0, 0.0722], ["N", 0.6667, 0.3333, 0.0722], ["N", 0.8333, 0.6667, 0.0722], ["N", 0.8333, 0.1667, 0.0722], ["Ga", 0.0, 0.5, 0.1158], ["Ga", 0.1667, 0.8333, 0.1158], ["Ga", 0.0, 0.0, 0.1158], ["Ga", 0.1667, 0.3333, 0.1158], ["Ga", 0.3333, 0.6667, 0.1158], ["Ga", 0.3333, 0.1667, 0.1158], ["Ga", 0.5, 0.5, 0.1158], ["Ga", 0.6667, 0.8333, 0.1158], ["Ga", 0.5, 0.0, 0.1158], ["Ga", 0.6667, 0.3333, 0.1158], ["Ga", 0.8333, 0.6667, 0.1158], ["Ga", 0.8333, 0.1667, 0.1158], ["N", 0.1667, 0.6667, 0.1301], ["N", 0.3333, 1.0, 0.1301], ["N", 0.1667, 0.1667, 0.1301], ["N", 0.3333, 0.5, 0.1301], ["N", 0.5, 0.8333, 0.1301], ["N", 0.5, 0.3333, 0.1301], ["N", 0.6667, 0.6667, 0.1301], ["N", 0.8333, 1.0, 0.1301], ["N", 0.6667, 0.1667, 0.1301], ["N", 0.8333, 0.5, 0.1301], ["N", 0.0, 0.8333, 0.1301], ["N", 1.0, 0.3333, 0.1301], ["Ga", 0.1667, 0.6667, 0.1738], ["Ga", 0.3333, 1.0, 0.1738], ["Ga", 0.1667, 0.1667, 0.1738], ["Ga", 0.3333, 0.5, 0.1738], ["Ga", 0.5, 0.8333, 0.1738], ["Ga", 0.5, 0.3333, 0.1738], ["Ga", 0.6667, 0.6667, 0.1738], ["Ga", 0.8333, 1.0, 0.1738], ["Ga", 0.6667, 0.1667, 0.1738], ["Ga", 0.8333, 0.5, 0.1738], ["Ga", 0.0, 0.8333, 0.1738], ["Ga", 1.0, 0.3333, 0.1738], ["N", 0.0, 0.5, 0.188], ["N", 0.1667, 0.8333, 0.188], ["N", 0.0, 0.0, 0.188], ["N", 0.1667, 0.3333, 0.188], ["N", 0.3333, 0.6667, 0.188], ["N", 0.3333, 0.1667, 0.188], ["N", 0.5, 0.5, 0.188], ["N", 0.6667, 0.8333, 0.188], ["N", 0.5, 0.0, 0.188], ["N", 0.6667, 0.3333, 0.188], ["N", 0.8333, 0.6667, 0.188], ["N", 0.8333, 0.1667, 0.188], ["Ga", 0.0, 0.5, 0.2317], ["Ga", 0.1667, 0.8333, 0.2317], ["Ga", 0.0, 0.0, 0.2317], ["Ga", 0.1667, 0.3333, 0.2317], ["Ga", 0.3333, 0.6667, 0.2317], ["Ga", 0.3333, 0.1667, 0.2317], ["Ga", 0.5, 0.5, 0.2317], ["Ga", 0.6667, 0.8333, 0.2317], ["Ga", 0.5, 0.0, 0.2317], ["Ga", 0.6667, 0.3333, 0.2317], ["Ga", 0.8333, 0.6667, 0.2317], ["Ga", 0.8333, 0.1667, 0.2317], ["N", 0.1667, 0.6667, 0.246], ["N", 0.3333, 1.0, 0.246], ["N", 0.1667, 0.1667, 0.246], ["N", 0.3333, 0.5, 0.246], ["N", 0.5, 0.8333, 0.246], ["N", 0.5, 0.3333, 0.246], ["N", 0.6667, 0.6667, 0.246], ["N", 0.8333, 1.0, 0.246], ["N", 0.6667, 0.1667, 0.246], ["N", 0.8333, 0.5, 0.246], ["N", 0.0, 0.8333, 0.246], ["N", 1.0, 0.3333, 0.246], ["H", 0.3333, 1.0, 0.2687], ["H", 0.1667, 0.1667, 0.2687], ["H", 0.3333, 0.5, 0.2687], ["H", 0.5, 0.8333, 0.2687], ["H", 0.6667, 0.6667, 0.2687], ["H", 0.6667, 0.1667, 0.2687], ["H", 0.8333, 0.5, 0.2687], ["H", 0.0, 0.8333, 0.2687], ["H", 1.0, 0.3333, 0.2687], ["Hf", 0.1935, 0.3226, 0.8745], ["O", 0.8525, 0.6932, 0.6658], ["O", 0.5804, 0.5815, 0.8274], ["O", 0.7734, 0.6629, 0.7192], ["O", 0.5202, 0.179, 0.911], ["Hf", 0.2395, 0.4028, 0.749], ["O", 0.0217, 0.1871, 0.8531], ["O", 0.6768, 0.861, 0.9625], ["O", 0.5991, 0.7103, 0.9135], ["Hf", 0.829, 0.8412, 0.6914], ["O", 0.012, 0.9864, 0.959], ["O", 0.283, 0.5949, 0.7321], ["O", 0.9299, 0.5954, 0.7858], ["O", 0.9911, 0.6355, 0.9007], ["Ho", 0.0576, 0.7906, 0.7571], ["O", 0.8742, 0.8416, 0.8906], ["O", 0.2219, 0.2305, 0.7252], ["O", 0.3641, 0.784, 0.9003], ["O", 0.6579, 0.0065, 0.9071], ["O", 0.7784, 0.2262, 0.7825], ["O", 0.7825, 0.3651, 0.7203], ["O", 0.2037, 0.9625, 0.7274], ["O", 0.6765, 0.3626, 0.6687], ["Hf", 0.837, 0.5334, 0.6931], ["O", 0.0966, 0.9507, 0.8392], ["O", 0.6809, 0.3683, 0.8257], ["O", 0.1502, 0.3031, 0.9612], ["O", 0.5742, 0.9151, 0.7862], ["Ho", 0.7769, 0.0443, 0.7572], ["Hf", 0.3361, 0.9954, 0.693], ["Ho", 0.9209, 0.418, 0.7587], ["Hf", 0.5074, 0.8078, 0.932], ["O", 0.5206, 0.9958, 0.9583], ["Hf", 0.7527, 0.5593, 0.8057], ["O", 0.1565, 0.4589, 0.9031], ["Ho", 0.805, 0.0489, 0.867], ["O", 0.9977, 0.4878, 0.9588], ["O", 0.671, 0.8281, 0.6681], ["Hf", 0.3228, 0.1445, 0.7545], ["O", 0.2028, 0.7964, 0.8577], ["Hf", 0.8597, 0.5188, 0.9321], ["O", 0.5168, 0.0422, 0.6676], ["Hf", 0.6215, 0.1744, 0.8122], ["O", 0.0357, 0.4962, 0.8512], ["O", 0.9812, 0.9952, 0.6673], ["Hf", 0.6687, 0.1568, 0.9331], ["O", 0.1976, 0.4428, 0.7906], ["Hf", 0.4147, 0.7851, 0.7546], ["O", 0.6543, 0.0707, 0.7259], ["Hf", 0.0228, 0.3313, 0.9351], ["Ho", 0.2751, 0.9342, 0.8137], ["O", 0.6242, 0.4617, 0.772], ["O", 0.4437, 0.1172, 0.7855], ["O", 0.3079, 0.5282, 0.8534], ["O", 0.6642, 0.8376, 0.8507], ["Hf", 0.0226, 0.8075, 0.8713], ["Hf", 0.5031, 0.3462, 0.9296], ["O", 0.3133, 0.1294, 0.6645], ["Ho", 0.3793, 0.9809, 0.8861], ["O", 0.8415, 0.1883, 0.9593], ["O", 0.4451, 0.4884, 0.7255], ["Hf", 0.1657, 0.1156, 0.9299], ["Ho", 0.1771, 0.6558, 0.6944], ["O", 0.839, 0.1849, 0.6707], ["O", 0.1993, 0.3262, 0.6683], ["O", 0.5964, 0.783, 0.7334], ["O", 0.2836, 0.2871, 0.8386], ["O", 0.8516, 0.6613, 0.9598], ["O", 0.3657, 0.6842, 0.9604], ["Ho", 0.027, 0.1816, 0.6967], ["O", 0.6722, 0.3367, 0.9575], ["O", 0.7442, 0.1875, 0.8488], ["O", 0.8461, 0.9949, 0.8038], ["O", 0.4538, 0.1835, 0.7173], ["O", 0.1579, 0.0028, 0.7817], ["O", 0.0297, 0.3093, 0.7383], ["Ho", 0.8101, 0.8141, 0.9369], ["O", 0.4588, 0.0399, 0.8416], ["Ho", 0.3937, 0.3235, 0.6893], ["O", 0.5127, 0.5204, 0.6657], ["Hf", 0.3647, 0.4621, 0.813], ["O", 0.0025, 0.6199, 0.7245], ["O", 0.5147, 0.4783, 0.9596], ["Ho", 0.479, 0.6673, 0.692], ["O", 0.2549, 0.7937, 0.7761], ["O", 0.3216, 0.2937, 0.9052], ["O", 0.7675, 0.736, 0.7835], ["O", 0.336, 0.178, 0.9576], ["Hf", 0.6579, 0.8082, 0.8074], ["Hf", 0.6813, 0.1897, 0.6931], ["O", 0.0388, 0.1804, 0.9099], ["Ho", 0.8305, 0.411, 0.8635], ["O", 0.3185, 0.6467, 0.6636], ["Hf", 0.2032, 0.6176, 0.873], ["O", 0.3715, 0.8469, 0.7155], ["O", 0.1934, 0.8336, 0.6675], ["O", 0.8437, 0.3335, 0.9116], ["O", 0.6845, 0.486, 0.906], ["O", 0.1733, 0.9733, 0.9033], ["O", 0.8938, 0.9855, 0.7238], ["Hf", 0.6174, 0.6124, 0.75], ["O", 0.9836, 0.521, 0.6678], ["Ho", 0.6667, 0.6567, 0.8727], ["Ho", 0.0811, 0.1091, 0.8138], ["O", 0.4756, 0.6401, 0.7819], ["O", 0.3201, 0.3078, 0.7787], ["O", 0.8482, 0.6433, 0.8492]]}, "structure_after_r2scan": {"lattice_angstrom": [[9.567, 5.524, 0.0], [-9.567, 5.524, 0.0], [0.0, 0.0, 44.839]], "sites_fractional": [["Ga", 0.9969, 0.5039, 0.6266], ["Ga", 0.1689, 0.8354, 0.6264], ["Ga", 0.0012, 0.004, 0.6261], ["Ga", 0.1723, 0.3375, 0.6274], ["Ga", 0.3298, 0.6662, 0.6238], ["Ga", 0.3285, 0.1618, 0.624], ["Ga", 0.5017, 0.5061, 0.6253], ["Ga", 0.6669, 0.8366, 0.6257], ["Ga", 0.5017, 0.0075, 0.6264], ["Ga", 0.666, 0.3412, 0.626], ["Ga", 0.8371, 0.6743, 0.6243], ["Ga", 0.8352, 0.1727, 0.6276], ["N", 0.1632, 0.6675, 0.6111], ["N", 0.3345, 0.999, 0.6105], ["N", 0.1648, 0.1686, 0.611], ["N", 0.3338, 0.5017, 0.6105], ["N", 0.5005, 0.8383, 0.6125], ["N", 0.4971, 0.3346, 0.6118], ["N", 0.6689, 0.6721, 0.6109], ["N", 0.8327, 0.005, 0.6123], ["N", 0.6699, 0.1739, 0.6123], ["N", 0.8325, 0.5047, 0.611], ["N", 0.0052, 0.8401, 0.6114], ["N", 0.003, 0.3383, 0.6133], ["Ga", 0.1656, 0.6667, 0.5679], ["Ga", 0.3334, 0.9993, 0.5676], ["Ga", 0.166, 0.1671, 0.5679], ["Ga", 0.3329, 0.4993, 0.5677], ["Ga", 0.5003, 0.8344, 0.5683], ["Ga", 0.4998, 0.3336, 0.5681], ["Ga", 0.6668, 0.6672, 0.5677], ["Ga", 0.8334, 0.001, 0.5684], ["Ga", 0.6674, 0.1677, 0.5685], ["Ga", 0.8334, 0.5005, 0.5678], ["Ga", 0.0015, 0.8348, 0.568], ["Ga", 0.0008, 0.3342, 0.569], ["N", 0.0, 0.5, 0.5535], ["N", 0.1667, 0.8333, 0.5535], ["N", 0.0, 0.0, 0.5535], ["N", 0.1667, 0.3333, 0.5535], ["N", 0.3333, 0.6667, 0.5535], ["N", 0.3333, 0.1667, 0.5535], ["N", 0.5, 0.5, 0.5535], ["N", 0.6667, 0.8333, 0.5535], ["N", 0.5, 0.0, 0.5535], ["N", 0.6667, 0.3333, 0.5535], ["N", 0.8333, 0.6667, 0.5535], ["N", 0.8333, 0.1667, 0.5535], ["Ga", 0.0, 0.5, 0.5099], ["Ga", 0.1667, 0.8333, 0.5099], ["Ga", 0.0, 0.0, 0.5099], ["Ga", 0.1667, 0.3333, 0.5099], ["Ga", 0.3333, 0.6667, 0.5099], ["Ga", 0.3333, 0.1667, 0.5099], ["Ga", 0.5, 0.5, 0.5099], ["Ga", 0.6667, 0.8333, 0.5099], ["Ga", 0.5, 0.0, 0.5099], ["Ga", 0.6667, 0.3333, 0.5099], ["Ga", 0.8333, 0.6667, 0.5099], ["Ga", 0.8333, 0.1667, 0.5099], ["N", 0.1667, 0.6667, 0.4956], ["N", 0.3333, 1.0, 0.4956], ["N", 0.1667, 0.1667, 0.4956], ["N", 0.3333, 0.5, 0.4956], ["N", 0.5, 0.8333, 0.4956], ["N", 0.5, 0.3333, 0.4956], ["N", 0.6667, 0.6667, 0.4956], ["N", 0.8333, 1.0, 0.4956], ["N", 0.6667, 0.1667, 0.4956], ["N", 0.8333, 0.5, 0.4956], ["N", 0.0, 0.8333, 0.4956], ["N", 1.0, 0.3333, 0.4956], ["Ga", 0.1667, 0.6667, 0.452], ["Ga", 0.3333, 1.0, 0.452], ["Ga", 0.1667, 0.1667, 0.452], ["Ga", 0.3333, 0.5, 0.452], ["Ga", 0.5, 0.8333, 0.452], ["Ga", 0.5, 0.3333, 0.452], ["Ga", 0.6667, 0.6667, 0.452], ["Ga", 0.8333, 1.0, 0.452], ["Ga", 0.6667, 0.1667, 0.452], ["Ga", 0.8333, 0.5, 0.452], ["Ga", 0.0, 0.8333, 0.452], ["Ga", 1.0, 0.3333, 0.452], ["N", 0.0, 0.5, 0.4377], ["N", 0.1667, 0.8333, 0.4377], ["N", 0.0, 0.0, 0.4377], ["N", 0.1667, 0.3333, 0.4377], ["N", 0.3333, 0.6667, 0.4377], ["N", 0.3333, 0.1667, 0.4377], ["N", 0.5, 0.5, 0.4377], ["N", 0.6667, 0.8333, 0.4377], ["N", 0.5, 0.0, 0.4377], ["N", 0.6667, 0.3333, 0.4377], ["N", 0.8333, 0.6667, 0.4377], ["N", 0.8333, 0.1667, 0.4377], ["Ga", 0.0, 0.5, 0.3941], ["Ga", 0.1667, 0.8333, 0.3941], ["Ga", 0.0, 0.0, 0.3941], ["Ga", 0.1667, 0.3333, 0.3941], ["Ga", 0.3333, 0.6667, 0.3941], ["Ga", 0.3333, 0.1667, 0.3941], ["Ga", 0.5, 0.5, 0.3941], ["Ga", 0.6667, 0.8333, 0.3941], ["Ga", 0.5, 0.0, 0.3941], ["Ga", 0.6667, 0.3333, 0.3941], ["Ga", 0.8333, 0.6667, 0.3941], ["Ga", 0.8333, 0.1667, 0.3941], ["N", 0.1667, 0.6667, 0.3798], ["N", 0.3333, 1.0, 0.3798], ["N", 0.1667, 0.1667, 0.3798], ["N", 0.3333, 0.5, 0.3798], ["N", 0.5, 0.8333, 0.3798], ["N", 0.5, 0.3333, 0.3798], ["N", 0.6667, 0.6667, 0.3798], ["N", 0.8333, 1.0, 0.3798], ["N", 0.6667, 0.1667, 0.3798], ["N", 0.8333, 0.5, 0.3798], ["N", 0.0, 0.8333, 0.3798], ["N", 1.0, 0.3333, 0.3798], ["H", 0.3333, 1.0, 0.357], ["H", 0.1667, 0.1667, 0.357], ["H", 0.3333, 0.5, 0.357], ["H", 0.5, 0.8333, 0.357], ["H", 0.6667, 0.6667, 0.357], ["H", 0.6667, 0.1667, 0.357], ["H", 0.8333, 0.5, 0.357], ["H", 0.0, 0.8333, 0.357], ["H", 1.0, 0.3333, 0.357], ["Ga", 0.9983, 0.4941, 0.9996], ["Ga", 0.1661, 0.8302, 0.0068], ["Ga", 0.0001, 0.9985, 0.9994], ["Ga", 0.1673, 0.3286, 0.0004], ["Ga", 0.3365, 0.6634, 0.9991], ["Ga", 0.3333, 0.167, 0.9985], ["Ga", 0.4994, 0.496, 0.9983], ["Ga", 0.6645, 0.834, 0.0017], ["Ga", 0.5002, 0.9932, 0.9989], ["Ga", 0.6638, 0.3294, 0.9991], ["Ga", 0.8314, 0.6596, 0.0005], ["Ga", 0.833, 0.164, 0.9999], ["N", 0.1658, 0.6621, 0.0136], ["N", 0.3342, 0.9989, 0.0131], ["N", 0.1668, 0.1612, 0.0145], ["N", 0.3336, 0.4961, 0.0139], ["N", 0.4975, 0.8307, 0.0157], ["N", 0.4992, 0.329, 0.0142], ["N", 0.6667, 0.6646, 0.0137], ["N", 0.8361, 0.0, 0.0146], ["N", 0.6646, 0.1632, 0.0137], ["N", 0.8321, 0.4947, 0.0141], ["N", 0.998, 0.8294, 0.0143], ["N", 0.0004, 0.3309, 0.0146], ["Ga", 0.1668, 0.6641, 0.0582], ["Ga", 0.3358, 0.0023, 0.0579], ["Ga", 0.1669, 0.1662, 0.0577], ["Ga", 0.3338, 0.4993, 0.0573], ["Ga", 0.4996, 0.8332, 0.0582], ["Ga", 0.5001, 0.3331, 0.0574], ["Ga", 0.6658, 0.6659, 0.0575], ["Ga", 0.8339, 0.0006, 0.0578], ["Ga", 0.6666, 0.1665, 0.0573], ["Ga", 0.8328, 0.4987, 0.0577], ["Ga", 0.998, 0.8331, 0.0585], ["Ga", 1.0, 0.3326, 0.0578], ["N", 0.0, 0.5, 0.0722], ["N", 0.1667, 0.8333, 0.0722], ["N", 0.0, 0.0, 0.0722], ["N", 0.1667, 0.3333, 0.0722], ["N", 0.3333, 0.6667, 0.0722], ["N", 0.3333, 0.1667, 0.0722], ["N", 0.5, 0.5, 0.0722], ["N", 0.6667, 0.8333, 0.0722], ["N", 0.5, 0.0, 0.0722], ["N", 0.6667, 0.3333, 0.0722], ["N", 0.8333, 0.6667, 0.0722], ["N", 0.8333, 0.1667, 0.0722], ["Ga", 0.0, 0.5, 0.1158], ["Ga", 0.1667, 0.8333, 0.1158], ["Ga", 0.0, 0.0, 0.1158], ["Ga", 0.1667, 0.3333, 0.1158], ["Ga", 0.3333, 0.6667, 0.1158], ["Ga", 0.3333, 0.1667, 0.1158], ["Ga", 0.5, 0.5, 0.1158], ["Ga", 0.6667, 0.8333, 0.1158], ["Ga", 0.5, 0.0, 0.1158], ["Ga", 0.6667, 0.3333, 0.1158], ["Ga", 0.8333, 0.6667, 0.1158], ["Ga", 0.8333, 0.1667, 0.1158], ["N", 0.1667, 0.6667, 0.1301], ["N", 0.3333, 1.0, 0.1301], ["N", 0.1667, 0.1667, 0.1301], ["N", 0.3333, 0.5, 0.1301], ["N", 0.5, 0.8333, 0.1301], ["N", 0.5, 0.3333, 0.1301], ["N", 0.6667, 0.6667, 0.1301], ["N", 0.8333, 1.0, 0.1301], ["N", 0.6667, 0.1667, 0.1301], ["N", 0.8333, 0.5, 0.1301], ["N", 0.0, 0.8333, 0.1301], ["N", 1.0, 0.3333, 0.1301], ["Ga", 0.1667, 0.6667, 0.1738], ["Ga", 0.3333, 1.0, 0.1738], ["Ga", 0.1667, 0.1667, 0.1738], ["Ga", 0.3333, 0.5, 0.1738], ["Ga", 0.5, 0.8333, 0.1738], ["Ga", 0.5, 0.3333, 0.1738], ["Ga", 0.6667, 0.6667, 0.1738], ["Ga", 0.8333, 1.0, 0.1738], ["Ga", 0.6667, 0.1667, 0.1738], ["Ga", 0.8333, 0.5, 0.1738], ["Ga", 0.0, 0.8333, 0.1738], ["Ga", 1.0, 0.3333, 0.1738], ["N", 0.0, 0.5, 0.188], ["N", 0.1667, 0.8333, 0.188], ["N", 0.0, 0.0, 0.188], ["N", 0.1667, 0.3333, 0.188], ["N", 0.3333, 0.6667, 0.188], ["N", 0.3333, 0.1667, 0.188], ["N", 0.5, 0.5, 0.188], ["N", 0.6667, 0.8333, 0.188], ["N", 0.5, 0.0, 0.188], ["N", 0.6667, 0.3333, 0.188], ["N", 0.8333, 0.6667, 0.188], ["N", 0.8333, 0.1667, 0.188], ["Ga", 0.0, 0.5, 0.2317], ["Ga", 0.1667, 0.8333, 0.2317], ["Ga", 0.0, 0.0, 0.2317], ["Ga", 0.1667, 0.3333, 0.2317], ["Ga", 0.3333, 0.6667, 0.2317], ["Ga", 0.3333, 0.1667, 0.2317], ["Ga", 0.5, 0.5, 0.2317], ["Ga", 0.6667, 0.8333, 0.2317], ["Ga", 0.5, 0.0, 0.2317], ["Ga", 0.6667, 0.3333, 0.2317], ["Ga", 0.8333, 0.6667, 0.2317], ["Ga", 0.8333, 0.1667, 0.2317], ["N", 0.1667, 0.6667, 0.246], ["N", 0.3333, 1.0, 0.246], ["N", 0.1667, 0.1667, 0.246], ["N", 0.3333, 0.5, 0.246], ["N", 0.5, 0.8333, 0.246], ["N", 0.5, 0.3333, 0.246], ["N", 0.6667, 0.6667, 0.246], ["N", 0.8333, 1.0, 0.246], ["N", 0.6667, 0.1667, 0.246], ["N", 0.8333, 0.5, 0.246], ["N", 0.0, 0.8333, 0.246], ["N", 1.0, 0.3333, 0.246], ["H", 0.3333, 1.0, 0.2687], ["H", 0.1667, 0.1667, 0.2687], ["H", 0.3333, 0.5, 0.2687], ["H", 0.5, 0.8333, 0.2687], ["H", 0.6667, 0.6667, 0.2687], ["H", 0.6667, 0.1667, 0.2687], ["H", 0.8333, 0.5, 0.2687], ["H", 0.0, 0.8333, 0.2687], ["H", 1.0, 0.3333, 0.2687], ["Hf", 0.1779, 0.3126, 0.8739], ["O", 0.8496, 0.6956, 0.6653], ["O", 0.5638, 0.5737, 0.8274], ["O", 0.7544, 0.6592, 0.7181], ["O", 0.5086, 0.1703, 0.9103], ["Hf", 0.2272, 0.4027, 0.7488], ["O", 0.004, 0.1793, 0.853], ["O", 0.667, 0.8533, 0.9617], ["O", 0.5867, 0.7, 0.9132], ["Hf", 0.8245, 0.8422, 0.6912], ["O", 0.0008, 0.9766, 0.9583], ["O", 0.2714, 0.595, 0.7319], ["O", 0.9149, 0.59, 0.7845], ["O", 0.9816, 0.6244, 0.8999], ["Ho", 0.0514, 0.7878, 0.7577], ["O", 0.8598, 0.8307, 0.8906], ["O", 0.2069, 0.2289, 0.725], ["O", 0.351, 0.7751, 0.8996], ["O", 0.644, 0.9976, 0.9064], ["O", 0.7606, 0.2142, 0.7809], ["O", 0.7743, 0.3659, 0.7198], ["O", 0.192, 0.96, 0.7273], ["O", 0.6768, 0.3647, 0.6674], ["Hf", 0.8307, 0.5354, 0.693], ["O", 0.074, 0.9386, 0.8384], ["O", 0.6702, 0.3614, 0.8243], ["O", 0.1416, 0.2958, 0.9604], ["O", 0.556, 0.9093, 0.7869], ["Ho", 0.7509, 0.0257, 0.7568], ["Hf", 0.3297, 0.9968, 0.6936], ["Ho", 0.903, 0.4085, 0.7587], ["Hf", 0.4952, 0.7984, 0.931], ["O", 0.5095, 0.9876, 0.9579], ["Hf", 0.7406, 0.5539, 0.8052], ["O", 0.1357, 0.4462, 0.9021], ["Ho", 0.7886, 0.0412, 0.8666], ["O", 0.9875, 0.4788, 0.9583], ["O", 0.6652, 0.825, 0.668], ["Hf", 0.3099, 0.1431, 0.7547], ["O", 0.1897, 0.7919, 0.8571], ["Hf", 0.8494, 0.5088, 0.9314], ["O", 0.5111, 0.0445, 0.6674], ["Hf", 0.6069, 0.1655, 0.8116], ["O", 0.0152, 0.4913, 0.8499], ["O", 0.9751, 0.997, 0.6671], ["Hf", 0.6561, 0.1477, 0.9326], ["O", 0.1791, 0.4324, 0.7902], ["Hf", 0.3977, 0.779, 0.7553], ["O", 0.648, 0.0711, 0.7243], ["Hf", 0.01, 0.3196, 0.9347], ["Ho", 0.2593, 0.9334, 0.8141], ["O", 0.6172, 0.4596, 0.7707], ["O", 0.4289, 0.1114, 0.7853], ["O", 0.2841, 0.5156, 0.8527], ["O", 0.6488, 0.8291, 0.8515], ["Hf", 0.0087, 0.799, 0.871], ["Hf", 0.4919, 0.3377, 0.9288], ["O", 0.3103, 0.1315, 0.6642], ["Ho", 0.3659, 0.971, 0.8858], ["O", 0.8297, 0.1783, 0.9589], ["O", 0.4324, 0.4895, 0.725], ["Hf", 0.1554, 0.1079, 0.9295], ["Ho", 0.1704, 0.6572, 0.6948], ["O", 0.8347, 0.1861, 0.6698], ["O", 0.1872, 0.3205, 0.6679], ["O", 0.5842, 0.7852, 0.7347], ["O", 0.263, 0.2748, 0.8375], ["O", 0.8424, 0.6528, 0.959], ["O", 0.3541, 0.6754, 0.9596], ["Ho", 0.0147, 0.1819, 0.6972], ["O", 0.6629, 0.3287, 0.9571], ["O", 0.7292, 0.1792, 0.8482], ["O", 0.8257, 0.9856, 0.8046], ["O", 0.4401, 0.1853, 0.7175], ["O", 0.1441, 0.0019, 0.7818], ["O", 0.0223, 0.3199, 0.7358], ["Ho", 0.7973, 0.8027, 0.9366], ["O", 0.4433, 0.0351, 0.8416], ["Ho", 0.3755, 0.3208, 0.6897], ["O", 0.501, 0.5167, 0.6658], ["Hf", 0.3469, 0.4534, 0.8129], ["O", 0.9941, 0.6257, 0.7235], ["O", 0.5069, 0.4717, 0.9588], ["Ho", 0.474, 0.6679, 0.6924], ["O", 0.2393, 0.7924, 0.7768], ["O", 0.3108, 0.2859, 0.9045], ["O", 0.7489, 0.7302, 0.784], ["O", 0.3272, 0.1697, 0.957], ["Hf", 0.6382, 0.7995, 0.8082], ["Hf", 0.6783, 0.1926, 0.6921], ["O", 0.0269, 0.1698, 0.9095], ["Ho", 0.8108, 0.4009, 0.8633], ["O", 0.314, 0.6481, 0.6641], ["Hf", 0.1798, 0.6067, 0.8728], ["O", 0.3618, 0.8473, 0.7163], ["O", 0.1915, 0.8353, 0.6673], ["O", 0.8309, 0.3229, 0.9109], ["O", 0.6749, 0.4764, 0.905], ["O", 0.1626, 0.9667, 0.9024], ["O", 0.8809, 0.9861, 0.7234], ["Hf", 0.6045, 0.6092, 0.7502], ["O", 0.9801, 0.5244, 0.6675], ["Ho", 0.6556, 0.6496, 0.8724], ["Ho", 0.0569, 0.0962, 0.8139], ["O", 0.4567, 0.6342, 0.782], ["O", 0.3162, 0.3114, 0.7777], ["O", 0.8336, 0.6346, 0.8491]]}, "definitions": "The barrier for holes is the channel's valence edge less the insulator's, and that for electrons is the insulator's conduction edge less the channel's. By our own rule, the glass's valence edge passes over one filled level for every 20 anions, which in oxides usually puts it 0.2 to 0.7 eV under the highest, and with nitrogen can put it further. Its conduction edge passes over up to as many empty levels that are spread over fewer than ten atoms.", "run_times": ["r²SCAN and HSE06 on the channel's crystal in our DFT code (4 atoms): 11 s on 16 vCPUs (Intel Xeon).", "melt, quench and vibrations of the glass with PET-MAD, 6 runs (98 atoms): 1,258 to 1,694 s each on 4 vCPUs (AMD EPYC).", "r²SCAN relaxation of the glass in our DFT code, 6 runs (98 atoms): 196 to 528 s each on 16 vCPUs (AMD EPYC, Intel Xeon).", "levels of the glass in our DFT code, once with HSE06 and twice with dielectric-dependent PBE0, 6 runs (98 atoms): 441 to 829 s each on 16 vCPUs (AMD EPYC, Intel Xeon).", "melt and quench of the insulator on the channel with PET-MAD, 10 runs (275 atoms): 1,005 to 2,086 s each on 16 vCPUs (AMD EPYC, Intel Xeon).", "r²SCAN relaxation of the stack in our DFT code, 10 runs (365 atoms): 457 to 1,437 s each on 16 vCPUs (Intel Xeon)."]}